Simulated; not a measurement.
{"formula": "Ni6ZnAl8", "space_group": "R-3", "property": "surface energy and work function", "of": {"face": "(1 1 -2 6)", "termination": "Ni6ZnAl8, with Ni6ZnAl8 at 1.99 Å beneath it as cut"}, "method": {"name": "r²SCAN on a slab", "program": "dft", "known_error": "In our r²SCAN tests, work functions were 0.2 eV too low on average and up to 0.7 (37 faces of 16 crystals), and five elements' mean surface energies within 21% of measurement; compounds' are untested."}, "notes": ["The slab has no spin, so any moment that Ni would take up at the face is left out.", "The surface stress is rough: in our test on one face of a metal, it went from 0.8 to 1.9 N/m with the mesh and the thickness.", "The cut breaks 21.6 Ni–Al (2.41 to 2.52 Å), 13.8 Al–Al (2.73 to 2.88 Å), 5.9 Ni–Ni (2.70 to 2.73 Å), 3.9 Zn–Al (2.86 Å) and 2.0 Ni–Zn (2.43 Å) bonds per nm², for the two new faces together.", "The slab is bare and stoichiometric. A learned potential (PET-OMat) chose its cut and starting positions, from which r²SCAN relaxed it. A reconstruction may have been missed, and no other thickness was tried."], "values": {"surface_energy_J_per_m2": 1.98, "work_function_eV": 4.71, "tensile_surface_stress_averaged_over_directions_N_per_m": 1.0, "outer_atoms_move_out_from_slab_middle_A": {"Al": {"least": -0.09, "greatest": 0.15}, "Ni": -0.09, "Zn": 0.17}}, "structure": {"cell": {"a": 6.931, "c": 14.621}, "sites": [["Ni", "18f", 0.0003, 0.3353, 0.9507], ["Zn", "3a", 0, 0, 0], ["Al", "6c", 0, 0, 0.3331], ["Al", "18f", 0.001, 0.3319, 0.1168]], "relaxed_in": "r²SCAN", "starting_structure": "a calculated one from the Alexandria database", "slab": {"atoms": 90, "thickness_A": 12.0, "surface_cell": {"a": 9.37, "b": 11.65, "gamma": 68.6}}}, "ground_state": {"method": "r²SCAN", "program": "dft", "energy_above_hull_meV_per_atom": 33, "magnetic_order": "none"}, "run_times": {"this_property": ["The learned potential PET-OMat, first guess at the structure, which DFT may not use (15 atoms): 13 s on 4 vCPUs (AMD EPYC).", "The learned potential PET-OMat, screening and relaxations of candidate slabs, 5 runs: from 31 s (at most 112 atoms, 1 face) to 4.7 min (at most 112 atoms, 14 faces) on 16 vCPUs, summing to 8.2 min.", "r²SCAN relaxation in a fixed cell, 4 runs (cell with vacuum): from 90 s (30 atoms, 36 k-points, 5 steps) to 3.0 min (90 atoms, 16 k-points, 4 steps) on 16 vCPUs (Intel Xeon), summing to 9.2 min.", "r²SCAN single point, 8 runs: from 43 s (15 atoms, 972 k-points) to 5.3 min (90 atoms, 32 k-points, cell with vacuum) on 16 vCPUs, summing to 16 min.", "Together these used 8.9 vCPU-hours.", "These runs were for 4 cuts of its faces together."]}}